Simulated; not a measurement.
{"formula": "Pr3Au3Bi4", "space_group": "I-43d", "property": "Mössbauer parameters", "of": {"nucleus": "197Au"}, "method": {"name": "r²SCAN+rVV10", "program": "our DFT code", "known_error": "Those of linear gold(I) were 11 to 38% too small, and those of square-planar gold(III) up to 1.9 mm/s off, most of all where the measured one is near zero."}, "notes": ["Spin–orbit coupling is left out, which can move the gradients at and beside Au and Bi. In our tests it moved some heavy elements' by next to nothing, and Bi's in Bi₂Se₃ by over half.", "The line was fitted to shifts from −1.47 to +2.45 mm/s, so one outside that range may be further off.", "The remaining notes are on the crystal's structure and ground state.", "Pr is calculated as trivalent, with its 4f electrons held in the core, so their moment and levels are left out. Its PAW file is pslibrary's, regenerated with an added f projector that was set by agreement with VASP.", "The ground state leaves out spin–orbit coupling, which may narrow or close its gap.", "Without spin–orbit coupling, the gap in r²SCAN+rVV10 of a compound of Pb, Bi or Po can be far wider than the real one, as it is in PbTe and Bi₂Te₃."], "caution": "The crystal's structure or ground state is in some doubt; see the notes after the results.", "structure": {"cell": {"a": 10.26}, "sites": [["Pr", "12a", 0.375, 0, 0.25], ["Au", "12b", 0.875, 0, 0.25], ["Bi", "16c", 0.0881, 0.0881, 0.0881]], "relaxed_in": "r²SCAN+rVV10", "starting_structure": "a calculated one from the Materials Project"}, "values": {"sites": {"Au": {"isomer_shift_mm_per_s": null, "quadrupole_splitting_mm_per_s": -0.15, "Vzz_1e21_V_per_m2": -1.44, "asymmetry": 0, "Vzz_axis": "along ⟨100⟩"}}}, "ground_state": {"method": "r²SCAN+rVV10", "program": "our DFT code", "energy_above_hull_meV_per_atom": 0, "magnetic_order_without_4f_moments": "none"}, "notes_on_the_results": {"notes": ["The parameters are for atoms at rest. Velocities are for the γ ray of 77.3 keV. The splitting has the sign of eQVzz, for the ground level's tabulated quadrupole moment Q of +547 mb (Stone, IAEA, INDC(NDS)-0833, 2021).", "At Au the isomer shift comes out as +3.63 mm/s.", "By Löwdin's projections in our DFT code, Au's d orbitals hold 9.62 electrons, and dxy + dx²−y² − (dxz + dyz)/2 − dz² is +0.02, with z along the axis of Vzz. These counts move charge from anions to cations, so they compare only between sites with like neighbours, and to about 0.03 electron. A positive imbalance makes Vzz more positive, but uneven p orbitals, which aren't counted, often outweigh it.", "The isomer shift is against a source in Pt, from the density at the nucleus by a straight line that is fitted to the measured shifts of 12 sites. It misses those by nearly a fifth of their range, so the shift isn't given as a value. Any hyperfine field from the 4f moments of Pr is left out.", "The remaining notes are on the crystal's structure and ground state.", "A further run in VASP shows that spin–orbit coupling may open, close or invert a gap in the ground state."]}, "run_times": {"this_property": ["Our DFT code, r²SCAN+rVV10 single point with electric field gradients (20 atoms, 5×5×5 k-mesh): 77 s on 4 vCPUs (Intel Xeon).", "Our DFT code, r²SCAN+rVV10 single point (20 atoms, 5×5×5 k-mesh): 81 s on 4 vCPUs (AMD EPYC).", "Together these used 11 vCPU-minutes."]}}